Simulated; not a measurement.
{"formula": "C12H14N2O6S", "space_group": "C2/c", "property": "orbital make-up of the electronic states", "method": {"name": "r²SCAN+rVV10, with Löwdin's projections of the states", "program": "our DFT code", "known_error": "In our tests on 61 crystals, our DFT code and VASP agreed within 0.05 eV on a centre and 1 point on a share nine times in ten, but another choice of orbitals often changes a share by 10 to 60% of itself, and typically moves a centre by 0.1 eV, or by 0.3 for an early metal's d and 0.7 for a metal's p."}, "notes": ["Our DFT code projects the states on free atoms' orbitals, made orthogonal by Löwdin's method, and our own script averages over energy, so counts and shares are approximate.", "A shell's centre is the mean energy of the middle 80% of its filled states, over all its element's atoms, and its marks are the means around their 10% and 90% points. Its count includes its share of the bonds, so a formally empty shell has one too.", "Energies are from the valence-band top, and states are counted down to −12 eV. A shell may have gaps between its marks, so its centre is a mean and needn't be a level. Weight in a distant band can pull a mark far out, and the centre too.", "The shares of the highest filled and the lowest empty state are means over any states that are degenerate with them. Those within 0.3 eV can differ, since a flatter band nearby can outweigh that state.", "The rest of the states lies in shells that aren't named, such as most elements' outer s, or in no orbital, as between the atoms.", "The remaining notes are on the crystal's structure and ground state.", "In a crystal of molecules, the gap in r²SCAN+rVV10 was typically 35 to 45% narrower than by G₀W₀ in our tests."], "caution": "Some of these results are doubtful; see the notes after them.", "structure": {"cell": {"a": 14.441, "b": 8.75, "c": 11.002, "beta": 109.99}, "sites": [["C", "8f", 0.0308, 0.0997, 0.3148], ["C", "8f", 0.0305, 0.372, 0.3143], ["C", "8f", 0.0621, 0.2356, 0.3811], ["C", "8f", 0.1105, 0.0908, 0.988], ["C", "8f", 0.1883, 0.2947, 0.1241], ["C", "8f", 0.1946, 0.4655, 0.1162], ["H", "8f", 0.054, 0.4796, 0.3638], ["H", "8f", 0.1088, 0.2344, 0.4815], ["H", "8f", 0.123, 0.4818, 0.6001], ["H", "8f", 0.1551, 0.259, 0.1949], ["H", "8f", 0.2213, 0.5001, 0.0386], ["H", "8f", 0.2456, 0.4924, 0.7081], ["H", "8f", 0.2405, 0.2614, 0.854], ["O", "8f", 0.071, 0.2685, 0.7126], ["O", "8f", 0.1249, 0.2405, 0.9967], ["O", "8f", 0.1412, -0.0016, 0.074], ["N", "8f", 0.0545, 0.0505, 0.8614], ["S", "4e", 0, 0.8139, 0.25]], "relaxed_in": "r²SCAN+rVV10", "starting_structure": "a measured one from the Crystallography Open Database"}, "values": {"filled_shells": {"C 2p": {"electrons_per_atom": 2.7, "centre_eV": -5.03, "lower_mark_eV": -9.3, "upper_mark_eV": -1.6}, "H 1s": {"electrons_per_atom": 0.7, "centre_eV": -5.24, "lower_mark_eV": -10.1, "upper_mark_eV": -2.6}, "O 2p": {"electrons_per_atom": 4.6, "centre_eV": -4.28, "lower_mark_eV": -8.2, "upper_mark_eV": -1.7}, "N 2p": {"electrons_per_atom": 3.4, "centre_eV": -5.91, "lower_mark_eV": -10.7, "upper_mark_eV": -1.2}, "S 3p": {"electrons_per_atom": 1.5, "centre_eV": -8.07, "lower_mark_eV": -10.5, "upper_mark_eV": -4.5}}, "shares_within_0.3_eV_of_the_valence_band_top_percent": {"C 2p": 62, "N 2p": 22, "O 2p": 14, "H 1s": 1, "S 3p": 1, "the rest": 1}, "shares_within_0.3_eV_of_the_conduction_band_bottom_percent": {"C 2p": 79, "O 2p": 13, "H 1s": 1, "S 3p": 1, "the rest": 6}, "shares_of_the_highest_filled_state_percent": {"C 2p": 62, "N 2p": 21, "O 2p": 16, "the rest": 1}, "shares_of_the_lowest_empty_state_percent": {"C 2p": 76, "O 2p": 15, "S 3p": 1, "H 1s": 1, "the rest": 7}}, "ground_state": {"method": "r²SCAN+rVV10", "program": "our DFT code", "energy_above_hull_meV_per_atom": 240, "magnetic_order": "none"}, "notes_on_the_results": {"notes": ["What a shell has below the lowest energy that is counted, as in the 2s bands of N, O and F, is left out, so its count can be short. That limit may run through a band here, so the marks and centres of H 1s, N 2p and S 3p may depend on it."]}, "run_times": {"this_property": ["Our DFT code, r²SCAN+rVV10 single point with density of states (70 atoms, 48 k-points, 384-point k-mesh for the density of states): 89 s on 16 vCPUs (AMD EPYC)."]}}